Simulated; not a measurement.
{"formula": "TlNiCrS3", "space_group": "P2_1/m", "property": "band gap", "method": {"name": "HSE06, without phonons or spin–orbit coupling", "program": "dft", "known_error": "In our tests HSE06 and r²SCAN disagreed on which magnets are half-metals, as on Co₂MnSi and Co₂FeSi, and we have no test of one spin's gap against measurement."}, "notes": ["HSE06 exaggerates a metal's splitting of the spins, and can make a half-metal of one that really has no such gap, or no moments.", "The calculation keeps the crystal's symmetry, so it could miss a gap that needs orbitals or charges to order, or atoms to pair.", "The remaining notes are on the crystal's structure and ground state.", "Without a U, r²SCAN can turn an insulating sulfide or selenide with moments into a metal, as r²SCAN did GaV₄S₈ in our tests, though most such metals had no gap in HSE06 either.", "r²SCAN can give a metal moments that are too large, or that the real one lacks, and can choose the wrong order."], "caution": "The crystal's structure or ground state is in some doubt; see the notes after the results.", "values": {"band_gap_eV": 0.0, "gap_of_one_spin_eV": 2.08}, "structure": {"cell": {"a": 7.695, "b": 3.581, "c": 9.715, "beta": 112.38}, "sites": [["Tl", "2e", 0.007, 0.25, 0.2819], ["Ni", "2e", 0.526, 0.25, 0.5995], ["Cr", "2e", 0.4645, 0.25, 0.1452], ["S", "2e", 0.3368, 0.25, 0.8828], ["S", "2e", 0.6551, 0.25, 0.4218], ["S", "2e", 0.7325, 0.25, 0.8334]], "relaxed_in": "r²SCAN", "starting_structure": "a calculated one from the Alexandria database"}, "ground_state": {"method": "r²SCAN", "program": "dft", "energy_above_hull_meV_per_atom": 59, "band_gap_eV": 0.0, "band_gap_with_spin_orbit_eV": 0.0, "magnetic_order": "ferrimagnetic", "kind_of_order_is_decided_in_this_method": false}, "notes_on_the_results": {"notes": ["It is a half-metal in HSE06: the minority spin has a gap of 2.08 eV, with the Fermi level about 0.2 eV above the gap's lower edge.", "In r²SCAN it isn't a half-metal.", "The remaining notes are on the crystal's structure and ground state.", "The magnetic order is undecided, since the lowest states are too close to rank with confidence."]}, "run_times": {"this_property": ["HSE06 single point with band energies, 2 runs (12 atoms, 70 k-points, bands at 14 k-points, spin-polarised): 96 s to 3.1 min each on 16 vCPUs (Intel Xeon).", "PBEsol+U single point, 6 runs (12 atoms, 12 k-points, spin-polarised): 8 to 12 s each on 4 vCPUs (Intel Xeon), summing to 60 s.", "PBEsol+U search for the lowest filling of the orbitals (12 atoms, 12 k-points, spin-polarised, light settings): 24 s on 4 vCPUs (Intel Xeon).", "Together these used 81 vCPU-minutes."]}}